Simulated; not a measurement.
{"property": "XPS core-level shifts at a defect", "host": "4H-SiC", "formula": "SiC", "space_group": "P6_3mc", "defect": "Rh on a site of Si", "symbol": "Rh_Si(+1)", "charge": 1, "series": ["Core-level shifts of Rh in 4H-SiC", "Core-level shifts of the host's atoms around a guest on a site of Si in 4H-SiC"], "method": "Every value is calculated by DFT, and not measured, in the plane-wave PAW program VASP 6.6.1. The cell has 160 sites, on a lattice from r²SCAN in our DFT code, with one mean-value k-point, a cutoff of 410 eV and the PAW files C, Rh_pv and Si_GW. The start is the lowest state of this charge in an earlier search of many sites, shapes and spins, in r²SCAN and HSE06. Its relaxation is in the meta-GGA r²SCAN, as a closed shell. That state's bonds, charges and core levels are used to choose at most three atoms, within 5.5 Å of the defect. On that structure, r²SCAN, the screened hybrid HSE06 and the GGA PBEsol give each one's binding energy as the difference of two total energies (ΔSCF), without and with a whole core hole. Its electron leaves the cell, the valence electrons relax, and the atoms and the other core electrons are held. The hole has no spin, and there is no spin–orbit coupling. Such an energy holds a constant of the PAW file, so only its shift is given, from a reference in the same supercell. Our own code aligns each cell with the perfect one by its far atoms' core levels, and takes out the potential of a charged defect's images, as Kumagai and Oba's point charges (Phys. Rev. B 89, 195205) in the crystal's calculated static permittivity. Bader charges are from critic2, with the smooth valence density summed in the whole density's basins, so they can differ from all-electron ones. The warm-ups start from neutral atoms' density, which in a charged cell draws a harmless warning from VASP's mixer (BRMIX).", "definitions": "A positive shift is to a higher binding energy. It's that between two peaks of one sample, with one Fermi level, in the limit of few defects. A defect that moves the Fermi level also moves all the peaks together, which isn't counted. A charged defect's own potential is counted, with no screening by free carriers or by a nearby defect of the other sign. The initial-state part is from the Kohn–Sham core level in the ground state, and the screening part is the rest, which is negative where the electrons screen the hole better than at the reference. The final state is the one that an SCF with a closed shell reached, and there are no satellites, widths or intensities. Few atoms lie beside a dilute defect, so a shift doesn't show that its peak could be seen. A small v is a vacancy.", "lab_check": "This method missed its lab check, whose mark was a mean miss of 25%. On 36 shifts of a host's atom with one or two known bonds changed, r²SCAN's mean miss was 0.63 eV, or 56% of the measured shifts' mean size (59% in HSE06 and 52% in PBEsol). Of the 34 that were measured at 0.3 eV or more, it gave 33 the right sign and 1 almost no shift, but it gave the smaller shift of Si–H in silicon the wrong sign. All are lines of O, C, Si, Ge or As, so no metal's line was checked, and none was measured at a lone defect in a bulk crystal. They are of the same bond at a surface, at an interface or in a film, where its strain, screening and charge differ. Our shift was too large in 13 of the 14 where our defect was charged (mostly O–H), and too small in 15 of the 22 where it was neutral. On 6 shifts between two forms of a guest, mostly in heavily doped or implanted samples, r²SCAN's mean miss was 2.55 eV (89%), with every sign right. Most of that miss is from two shifts in SiO₂ between forms of opposite charge, which it made about 2.5 times too large.", "known_error": "In our tests in r²SCAN, a cell about twice as large moved 35 shifts at 16 charged defects by a mean 0.02 eV (1.5% of their mean size) and at most 0.08, and 12 shifts at 6 neutral ones by a mean 0.04 eV (6%) and at most 0.15, at a deep defect in silicon. A cutoff of 600 eV with harder PAW files for the light elements moved 20 shifts by a mean 0.01 eV (0.7%). Like atoms' core levels in the perfect cells differ by up to 0.04 eV, and mostly by under 0.01, so a shift of under 0.1 eV means little. Searching 47 defects again, with three times the random moves, found a state that was over 0.1 eV lower at 5 of their 154 stable charges (3%), all in oxides.", "notes": ["In our tests on a few gas molecules, the frozen core of this PAW file for Si made Si 2p shifts about 10% larger than all-electron ΔSCF's in PySCF with bonds to F or Cl, and about 20% with bonds to O."], "lines": [{"line": "Rh 3d", "atom": "Rh1", "which": "the defect's own Rh", "neighbours_in_r²SCAN": "4 C at 1.97 to 2.00 Å", "Bader_charge_in_r²SCAN_e": 0.55, "against": "the line of Rh_i(-1) in the same crystal", "shift_eV": {"r²SCAN": 2.84, "HSE06": 3.17, "PBEsol": 2.43}, "agreement_between_methods": "The three methods agree on the sign. They span 0.74 eV, or 26% of their mean size.", "parts_in_r²SCAN_eV": {"initial_state": 2.9, "screening": -0.06}, "alignment_and_images_included_in_r²SCAN_eV": 0.55, "reference_sites_in_r²SCAN": [{"neighbours": "4 C at 2.07 to 2.11 Å and 6 Si at 2.26 to 2.30 Å", "Bader_charge_e": -1.01}]}, {"line": "C 1s", "atom": "C2", "which": "the C whose bonds the defect changes most, or one of several such, which is on or near a site of its own, 2.0 Å from the nearest part of the defect", "neighbours_in_r²SCAN": "3 Si at 1.90 Å and 1 Rh at 1.97 Å", "Bader_charge_in_r²SCAN_e": -2.07, "against": "the line of C on the same kind of site in the perfect crystal", "shift_eV": {"r²SCAN": 0.91, "HSE06": 1.0, "PBEsol": 0.89}, "shift_from_the_mean_line_of_all_its_sites_eV": {"r²SCAN": 0.93, "HSE06": 1.02, "PBEsol": 0.91}, "agreement_between_methods": "The three methods agree on the sign. They span 0.11 eV, or 12% of their mean size.", "parts_in_r²SCAN_eV": {"initial_state": 1.35, "screening": -0.44}, "alignment_and_images_included_in_r²SCAN_eV": 0.35, "reference_sites_in_r²SCAN": [{"share": 0.5, "neighbours": "4 Si at 1.88 to 1.90 Å", "Bader_charge_e": -2.73, "shift_from_the_mean_eV": -0.03}, {"is_this_atom's": true, "share": 0.5, "neighbours": "4 Si at 1.89 Å", "Bader_charge_e": -2.73, "shift_from_the_mean_eV": 0.03}]}, {"line": "Si 2p", "atom": "Si12", "which": "of the Si at and around the defect, the one with the largest initial-state shift, which is on or near a site of its own, 3.1 Å from the nearest part of the defect", "neighbours_in_r²SCAN": "4 C at 1.88 to 1.90 Å", "Bader_charge_in_r²SCAN_e": 2.72, "against": "the line of Si on the same kind of site in the perfect crystal", "shift_eV": {"r²SCAN": 0.34, "HSE06": 0.36, "PBEsol": 0.33}, "shift_from_the_mean_line_of_all_its_sites_eV": {"r²SCAN": 0.36, "HSE06": 0.38, "PBEsol": 0.35}, "agreement_between_methods": "The three methods agree on the sign. They span 0.03 eV, or 9% of their mean size.", "parts_in_r²SCAN_eV": {"initial_state": 0.39, "screening": -0.05}, "alignment_and_images_included_in_r²SCAN_eV": 0.34, "reference_sites_in_r²SCAN": [{"share": 0.5, "neighbours": "4 C at 1.88 to 1.89 Å", "Bader_charge_e": 2.74, "shift_from_the_mean_eV": -0.02}, {"is_this_atom's": true, "share": 0.5, "neighbours": "4 C at 1.89 to 1.90 Å", "Bader_charge_e": 2.73, "shift_from_the_mean_eV": 0.02}]}], "structure_in_r²SCAN": {"shape": "One Rh lies on a 4-fold site of Si, with 4 C at 1.97 to 2.00 Å. The site of Si that holds Rh is of kind 2 of 2, which has 4 C at 1.89 to 1.90 Å in the perfect crystal.", "largest_force_eV_per_Å": 0.01, "triplet_above_the_closed_shell_at_this_structure_and_k_point_eV": 1.63, "nearest_and_most_shifted_atoms": {"columns": "atom, x, y and z (Å from the defect's middle), Bader charge (e), and initial-state shift (eV; C 1s, Rh 3d and Si 2p) from its own site in the perfect crystal, or for one of the defect's own atoms from its reference", "rows": ["Rh1 0.000 0.000 0.000 +0.55 +2.90", "C2 1.613 -0.938 -0.644 -2.07 +1.35", "C3 -0.005 1.867 -0.644 -2.07 +1.34", "C4 -1.620 -0.936 -0.642 -2.07 +1.32", "C5 -0.003 -0.003 2.002 -2.10 +1.25", "Si6 1.537 -0.892 -2.542 +2.73 +0.39", "Si7 -0.007 1.780 -2.542 +2.73 +0.38", "Si8 -1.547 -0.893 -2.541 +2.73 +0.39", "Si9 1.565 2.684 0.036 +2.72 +0.39", "Si10 -1.574 2.682 0.038 +2.72 +0.39", "Si11 3.110 0.012 0.037 +2.72 +0.39", "Si12 1.536 -2.706 0.037 +2.72 +0.39", "Si13 -3.115 0.011 0.035 +2.72 +0.38", "Si14 -1.546 -2.705 0.036 +2.72 +0.38", "Si15 -0.003 1.804 2.553 +2.74 +0.39", "Si16 1.562 -0.906 2.552 +2.74 +0.39", "C17 3.079 1.776 -0.608 -2.73 +0.39", "C18 -1.543 4.449 -0.612 -2.71 +0.40", "C19 3.082 -3.562 -0.612 -2.71 +0.41"]}, "references": {"Rh_i(-1)": "One Rh lies between the sites, with 4 C at 2.07 to 2.11 Å and 6 Si at 2.26 to 2.30 Å."}, "primitive_cell_Å": ["3.0779 0.0000 0.0000", "-1.5390 2.6655 0.0000", "0.0000 0.0000 10.0772"], "supercell_matrix": [[0, 4, 0], [2, -1, -1], [-5, -2, 0]], "nearest_image_Å": 12.3}, "run_times": ["r²SCAN relaxation in VASP, with core levels and a triplet's single point, 2 runs (160 to 161 atoms): 436 to 703 s each on 16 vCPUs (AMD EPYC, Intel Xeon).", "r²SCAN relaxation of the perfect cell in VASP, with core levels and Bader charges (160 atoms): 369 s on 16 vCPUs (AMD EPYC).", "r²SCAN single point in VASP, and its Bader charges in critic2, 3 runs (160 to 161 atoms): 177 to 243 s each on 16 vCPUs (AMD EPYC).", "r²SCAN single points without a core hole and with each, in VASP, from a semilocal warm-up, 4 runs (160 to 161 atoms): 230 to 752 s each on 16 vCPUs (AMD EPYC, Intel Xeon).", "HSE06 single point without a core hole, in VASP, from a semilocal warm-up, 3 runs (160 to 161 atoms): 441 to 651 s each on 16 vCPUs (AMD EPYC, Intel Xeon).", "HSE06 single point with a core hole, in VASP, from a semilocal warm-up, 8 runs (160 to 161 atoms): 397 to 761 s each on 16 vCPUs (AMD EPYC).", "PBEsol single points without a core hole and with each, in VASP, from a semilocal warm-up, 4 runs (160 to 161 atoms): 191 to 258 s each on 16 vCPUs (AMD EPYC, Intel Xeon).", "PBEsol single point without a core hole, in VASP, from a semilocal warm-up (160 atoms): 72 s on 16 vCPUs (AMD EPYC)."]}